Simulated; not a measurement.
{"formula": "ZrSe2Br2", "space_group": "P-1", "property": "effective masses", "method": {"name": "r²SCAN+rVV10 without spin–orbit coupling or phonons, as the bare bands' conductivity masses, averaged over each edge's carriers at 300 K", "program": "The DFT code and BoltzTraP2 26.3.1"}, "notes": ["A carrier's mass is the harmonic mean over directions.", "The distance to the next band is the least at one k-point, among the states within 0.1 eV of the edge.", "Coordinates of k are in the reciprocal axes of the conventional cell.", "The remaining notes are on the crystal's structure and ground state.", "The gap in r²SCAN+rVV10 is typically 20 to 30% too narrow, by our tests."], "caution": "Some of these results are doubtful; see the notes after them.", "structure": {"cell": {"a": 6.796, "b": 7.089, "c": 7.319, "alpha": 67.98, "beta": 68.22, "gamma": 61.37}, "sites": [["Zr", "2i", 0.1392, 0.2179, 0.0011], ["Se", "2i", 0.0787, 0.5836, 0.6758], ["Se", "2i", 0.2556, 0.468, 0.1191], ["Br", "2i", 0.1762, 0.9847, 0.7596], ["Br", "2i", 0.4056, 0.8578, 0.2406]], "relaxed_in": "r²SCAN+rVV10", "starting_structure": "a calculated one from the Alexandria database"}, "values": {"electron_mass_mₑ": 3.0, "electron_masses_by_direction_mₑ": {"at 10° from c": 1.7, "at 10° from [1−10]": 3.0, "at 11° from [11−1]": 14}, "electron_mass_within_layers_mₑ": 3.8, "electron_density_of_states_mass_mₑ": 5.5, "effective_density_of_conduction_states_at_300_K_per_cm3": 3.3e+20, "conduction_bottom_at": "near k = (0.17, 0.13, −0.02)", "distance_to_the_next_conduction_band_eV": 0.41, "hole_mass_mₑ": 1.9, "hole_masses_by_direction_mₑ": {"at 21° from [01−1]": 0.99, "at 16° from a": 2.2, "at 10° from [1−1−1]": 7.9}, "hole_mass_within_layers_mₑ": 2.3, "hole_density_of_states_mass_mₑ": 3.3, "effective_density_of_valence_states_at_300_K_per_cm3": 1.5e+20, "valence_top_at": "near k = (0.41, 0.23, −0.24)", "distance_to_the_next_valence_band_eV": 0.4}, "ground_state": {"method": "r²SCAN+rVV10", "program": "dft", "energy_above_hull_meV_per_atom": 0, "magnetic_order": "none"}, "notes_on_the_results": {"on_the_method": {"known_error": "We have no test on bands as narrow as its electrons', whose masses depend strongly on the functional, and whose real carriers often hop as small polarons, while in our tests the holes' masses of nine semiconductors were 13% off HSE06's."}}, "run_times": {"this_property": ["r²SCAN+rVV10 single point with band energies, 5 runs (10 atoms, 48 k-points): from 7 s (bands at 272 k-points) to 31 s (bands at 320 k-points) on 16 vCPUs, summing to 93 s.", "r²SCAN+rVV10 single point with band energies (10 atoms, 48 k-points, bands at 2 k-points): 16 s on 4 vCPUs (Intel Xeon).", "BoltzTraP2, band interpolation and Boltzmann transport (10 atoms, 4 bands, 628 irreducible k-points): 7 s on 4 vCPUs (AMD EPYC).", "Together these used 26 vCPU-minutes."]}}